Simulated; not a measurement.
{"formula": "AgIn5S8", "space_group": "F-43m", "property": "point defect", "of": {"defect": "S vacancy", "site": ["S", "16e", 0.8676, 0.8676, 0.8676]}, "method": {"name": "r²SCAN supercell at one k-point, searched from several starting structures in PBEsol, corrected for its size, and set against HSE06's band edges", "program": "VASP 6.6.1, with our DFT code for the band edges and the permittivity, and pydefect 0.10.1 for the correction", "known_error": "Seven anion vacancies' levels were 0.6 eV from measured ones on average; formation energies were 0.5 eV off for Schottky and Frenkel pairs, nearly all in halides, and a like calculation of neutral oxygen vacancies was 0.8 eV off."}, "notes": ["The remaining notes are on the crystal's structure and ground state.", "r²SCAN puts Cu's and Ag's filled d levels too high, so such a compound's gap is typically 0.6 to 1.1 eV too narrow, and can close."], "caution": "Some of these results are doubtful; see the notes after them.", "structure": {"cell": {"a": 10.882}, "sites": [["Ag", "4a", 0, 0, 0], ["In", "4c", 0.25, 0.25, 0.25], ["In", "16e", 0.6309, 0.6309, 0.6309], ["S", "16e", 0.3839, 0.3839, 0.3839], ["S", "16e", 0.8676, 0.8676, 0.8676]], "relaxed_in": "r²SCAN", "starting_structure": "a calculated one from the Materials Project"}, "values": {"host_band_gap_eV": 0.95, "stable_charges": [2, 1, 0], "further_charges_may_be_stable": true, "transition_levels": [{"charges": "+2/+1", "above_valence_band_eV": 0.9, "below_conduction_band_eV": 0.05, "kind": "shallow donor"}, {"charges": "+1/0", "above_valence_band_eV": 0.94, "below_conduction_band_eV": 0.01, "kind": "shallow donor"}], "formation_energy_with_fermi_level_at_valence_band_top_eV": {"+2": -1.37, "+1": -0.47, "0": 0.47}, "formation_energy_with_fermi_level_in_mid_gap_eV": -0.42, "growth_for_these_energies": {"favours_the_defect": "most", "chemical_potentials_from_elements_at_0_K_eV": {"S": -1.04}, "in_equilibrium_with": ["elemental Ag", "solid InS from the Materials Project"]}, "opposite_growth": {"chemical_potentials_from_elements_at_0_K_eV": {"S": 0.0}, "in_equilibrium_with": ["elemental S"], "adds_to_formation_energy_eV": 1.04}}, "ground_state": {"method": "r²SCAN", "program": "our DFT code", "energy_above_hull_meV_per_atom": 0, "magnetic_order": "none"}, "notes_on_the_results": {"notes": ["Charges from +2 to 0 were calculated, in a supercell of 56 atoms whose images lie 10.9 Å apart. There, at one mean-value k-point, away from Γ, VASP relaxed seven defect structures with PBEsol, and then, with r²SCAN, the best at each charge that the defect held. A relaxation stops, often at its first step in the second functional, once it is predicted to gain under 4 meV more in the first or 8 meV in the second, and that gain is counted. One that runs out of steps may have up to 50 meV left. The size correction (after Kumagai and Oba) uses a static permittivity of 12.8, from our DFT code's perturbation theory with r²SCAN. That functional gives this crystal a direct gap of only 0.51 eV, so the permittivity is a rough one, from a coarse k-mesh that avoids the points of high symmetry. Of two sites it is on the one that is lowest at a charge of +2, by 0.05 eV in PBEsol. Its other charges were started only there, and on another site its levels may differ.", "Aligned by the mean electrostatic potential, HSE06's valence-band top lies 0.45 eV below r²SCAN's, and its conduction-band bottom 0.08 eV above r²SCAN's, whose gap is 0.43 eV with the supercell's settings. Unless it is said below, a deep level stays put while those edges move, so its depth changes by that edge's shift.", "The level (+2/+1) is shallow: no deeper state of its electron was found by a search that began in PBEsol, and a hydrogen-like model with a calculated band mass of 0.14 free-electron masses binds it by roughly 0.046 eV. The level (+1/0) is shallow: no deeper state of its electron was found by a search that began in PBEsol, and a hydrogen-like model with a calculated band mass of 0.14 free-electron masses binds it by roughly 0.011 eV.", "At a charge of +2, its nearest Ag (at first 2.50 Å away) moves about 0.65 Å outwards, and its 3 nearest In (at first 2.58 Å away) move about 0.35 Å outwards.", "No run was made at a negative charge, since the search stops where PBEsol shows no level of the defect's own for more electrons, so such a state isn't ruled out.", "With the Fermi level less than 0.69 eV above the valence-band top its energy is below zero, so it would form until it had pushed the Fermi level back.", "The remaining notes are on the crystal's structure and ground state.", "Learned potentials relaxed some other structures of this formula and put them higher, and DFT didn't calculate them, so one may still be lower."]}, "run_times": {"this_property": ["Our DFT code, r²SCAN single point (14 atoms, 3×3×3 k-mesh): 5 s on 4 vCPUs (AMD EPYC 9R45).", "Our DFT code, HSE06 single point with band energies (14 atoms, 4×4×4 k-mesh, bands at 1 k-point): 77 s on 16 vCPUs (Intel Xeon).", "Our DFT code, HSE06 single point (14 atoms, 4×4×4 k-mesh): 43 s on 16 vCPUs (Intel Xeon).", "Our DFT code, r²SCAN single point with band energies (14 atoms, 4×4×4 k-mesh, bands at 4 k-points): 20 s on 4 vCPUs (Intel Xeon).", "Our DFT code, r²SCAN DFPT permittivity and Born charges with their ground state (14 atoms, 3×3×3 k-mesh): 5.4 min on 4 vCPUs (Intel Xeon).", "Our DFT code, r²SCAN DFPT Γ-point phonons with their ground state (14 atoms, 3×3×3 k-mesh): 10 min on 16 vCPUs (Intel Xeon).", "pydefect, finite-size charge corrections, 6 runs: 2 s each on 4 vCPUs, summing to 12 s.", "Its runs, timed or not, include those on the perfect crystal, and any on an element, but not those behind its hull of competing phases."]}}